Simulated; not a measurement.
{"formula": "MgMn4S6", "space_group": "P-1", "property": "plasma frequency and Fermi velocity", "method": {"name": "r²SCAN", "program": "The DFT code and BoltzTraP2 26.3.1", "known_error": "In our tests on 28 metals, its plasma frequencies missed the measured ones by 13% in the median and were mostly too high, most of all in the magnets Fe and FeSn, at 1.7 and 2.6 times the measured."}, "notes": ["BoltzTraP2 interpolated the bands from 2114 irreducible k-points. The sums over the Fermi surface are at 300 K, without spin–orbit coupling. The plasma frequency is Drude's, unscreened. All electrons are taken to have one mean free path λ, which isn't calculated. Correlations that make electrons heavier are left out.", "These are the figures of the magnetic order that is given, and can change much with that order.", "The remaining notes are on the crystal's structure and ground state.", "r²SCAN can give a metal moments that are too large, or that the real one lacks, and can choose the wrong order.", "r²SCAN's large moments on Mn made several metals' volumes over 5% too large in our tests."], "caution": "Some of these results are doubtful; see the notes after them.", "structure": {"cell": {"a": 6.11, "b": 6.129, "c": 6.807, "alpha": 63.76, "beta": 89.63, "gamma": 62.84}, "sites": [["Mg", "1a", 0, 0, 0], ["Mn", "2i", 0.1666, 0.6669, 0.5077], ["Mn", "2i", 0.351, 0.3063, 0.0277], ["S", "2i", 0.0911, 0.1604, 0.2558], ["S", "2i", 0.2476, 0.187, 0.7563], ["S", "2i", 0.4227, 0.5129, 0.2296]], "relaxed_in": "r²SCAN", "starting_structure": "a calculated one from the Materials Project"}, "values": {"plasma_frequency_eV": 0.47, "rms_fermi_velocity_1e5_m_per_s": 1.31, "resistivity_times_mean_free_path_1e-16_ohm_m2": 316, "lowest_plasma_frequency_eV": 0.38, "highest_plasma_frequency_eV": 0.6, "resistivity_times_mean_free_path_along_best_axis_1e-16_ohm_m2": 216, "resistivity_times_mean_free_path_along_worst_axis_1e-16_ohm_m2": 450}, "ground_state": {"method": "r²SCAN", "program": "dft", "energy_above_hull_meV_per_atom": 71, "magnetic_order": "antiferromagnetic", "kind_of_order_is_decided_in_this_method": false}, "notes_on_the_results": {"notes": ["The plasma frequency is 0.60 eV at 15° from the normal to the ab plane, 0.41 at 11° from [110] and 0.38 at 11° from [1−10], with a root mean square of 0.47. On their own k-mesh, these sums have 0.090 states per eV and atom at the Fermi level.", "The resistivity times λ is 216 × 10⁻¹⁶ Ω m² at 10° from the normal to the ab plane, 379 at 9° from [110] and 450 at 4° from [1−10], with a harmonic mean of 316.", "In this method it has few carriers, whose number rests on a slight overlap of the bands, so these figures are only rough.", "The remaining notes are on the crystal's structure and ground state.", "The crystal's relaxation began in space group R-3 with 11 atoms in the primitive cell, and didn't keep that symmetry.", "The magnetic order is undecided, since the states that were compared may fill their orbitals differently.", "Against the structure on which the magnetic orders were first compared, the lowest one's relaxation strains the crystal by up to 4.4% and shifts atoms by up to 0.12 Å.", "The ground state's bands, in r²SCAN, touch or overlap only slightly, and that functional can close a real gap."]}, "run_times": {"this_property": ["r²SCAN single point with band energies, 12 runs (22 atoms, 224 k-points, spin-polarised): from 51 s (bands at 101 k-points) to 6.5 min (bands at 423 k-points) on 16 vCPUs, summing to 26 min.", "BoltzTraP2, band interpolation and Boltzmann transport, 4 runs (22 atoms): from 3 s (8 bands, 101 irreducible k-points) to 25 s (10 bands, 2,114 irreducible k-points) on 4 vCPUs (AMD EPYC), summing to 36 s.", "Together these used 7.1 vCPU-hours."]}}